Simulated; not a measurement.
{"fragment": "Cl2", "formula": "Cl2", "face": "Ir(111)", "about": "Part of a network of reactions for the thermal atomic layer deposition of Ir on itself. The slab was cut from the crystal at rev-vdW-DF2's lattice (a = 3.859 Å), and is 11.1 Å thick, with its lowest 67% of atoms held. In rev-vdW-DF2's tests of this slab with Cl, CO and an adatom, a finer k-mesh than the energies' moved an energy of adsorption by up to 0.02 eV (1.0%), a wider cell (where the site was the same) by 0.05 eV (2.3%), and more held layers by 0.06 eV (2.9%), where the percentages are of those energies' mean size.", "method": "Plane-wave PAW DFT. rev-vdW-DF2 made the structures and vibrations, from starts that learned potentials proposed, and r²SCAN+rVV10, optB88-vdW and RPBE are single points on those structures. optB88-vdW is close kin to rev-vdW-DF2, so their agreement shows little, and RPBE has no dispersion, so it binds large fragments too weakly. A star marks what is adsorbed. Each fragment is alone in its cell on a clean face, where a film that grows is crowded and rough. Energies are electronic, with no zero-point energy unless they say so. The slab is Ir96, with its lowest 64 atoms held, in a cell of 1.03 nm² by 27.5 Å, with a dipole correction. Its k-mesh is 2×2 shifted for structures and 3×3 shifted for energies, which are extrapolated from a Gaussian smearing of 0.2 eV. Each energy had a search for lower electronic states. rev-vdW-DF2's also tested for a magnet, and the other methods have spin only where it found one. Free molecules and solids were relaxed in rev-vdW-DF2 too, in cells and meshes of their own, and each method has one cutoff for them and the slab. Atoms count as bonded within 1.22 times the sum of their covalent radii plus 0.1 Å, and hollows of different stacking aren't told apart. Wavenumbers are with the slab held still, so by the reduced mass the stretch of a bond to one of its atoms is too low, by up to about half where that atom is much the lighter.", "search": "The learned potential PET-MAD relaxed 40 starts, which were made by docking it at random sites. Another learned potential relaxed 48 more starts. DFT relaxed 2 of the proposed structures.", "known_errors": ["Against 9 binding energies of H, O and small molecules on Ru, Rh and Ir, derived from measurements, the mean absolute error was 0.33 eV (29% of the mean size) in rev-vdW-DF2, 0.49 (43%) in r²SCAN+rVV10, 0.33 (29%) in optB88-vdW and 0.29 (25%) in RPBE. In rev-vdW-DF2, all of them were too strong. RPBE's error is mostly that of NH₃ and two alkanes, which it binds too weakly or not at all. In rev-vdW-DF2, 7 differences between them of over 0.2 eV (0.61 on average) were 25% off, and 100% had the right sign. So rev-vdW-DF2 missed our pass mark (0.2 eV and 25%, with differences under 50% off and 85% right in sign). Trends between faces are barely tested. No measured case had a halogen, a precursor or a large ligand, or was on Mo or a compound.", "A random 75 early fragments were searched again, about three times as hard and from another seed. In rev-vdW-DF2 that found a state over 0.1 eV lower (3% of a mean formation energy) in 6 of them, by at most 0.8 eV. The larger ones among them had had about 50 to 65 starts on PET-MAD, where later ones have 112."], "first_starts_that_became_something_else_on_PET-MAD": {"2 Cl*": 40}, "outcome": "No minimum was found in which it stays whole. In rev-vdW-DF2 the lowest of its starts relaxed to 2 Cl*.", "run_times": ["a search for a fragment's poses with the learned potential PET-MAD (98 atoms): 159 s on 16 vCPUs (AMD EPYC).", "relaxations with a learned potential, and not DFT (98 atoms): 7 s on one shared H100.", "rev-vdW-DF2 relaxation of a slab, 3 runs (96 to 98 atoms): 58 to 184 s each on 16 vCPUs (AMD EPYC).", "rev-vdW-DF2 single point on a slab, with a search for lower electronic states, 2 runs (96 atoms): 30 to 457 s each on 16 vCPUs (AMD EPYC).", "r²SCAN+rVV10 single point on a slab, with a search for lower electronic states (96 atoms): 206 s on 16 vCPUs (AMD EPYC).", "optB88-vdW single point on a slab, with a search for lower electronic states (96 atoms): 52 s on 16 vCPUs (AMD EPYC).", "RPBE single point on a slab, with a search for lower electronic states (96 atoms): 39 s on 16 vCPUs (AMD EPYC)."]}